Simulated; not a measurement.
{"formula": "Sc2RuAl3", "space_group": "P6_3/mmc", "property": "surface energy and work function", "of": {"face": "(1 0 -1 1)", "terminations": ["Sc, with 2 Al at 0.55 Å beneath it as cut", "Sc, with Al at 0.13 Å beneath it as cut"]}, "method": {"name": "r²SCAN on a slab", "program": "dft", "known_error": "In our r²SCAN tests on four faces of Fe and Ni, work functions were 0.25 to 1.0 eV too low, and Fe's mean surface energy matched measurement; other magnets' are untested."}, "notes": ["The slab was started in the crystal's magnetic order, and no other was tried at the face.", "The surface stress is rough: in our test on one face of a metal, it went from 0.8 to 1.9 N/m with the mesh and the thickness.", "The slab's two sides differ, so its energy and stress are their means, and any pair of numbers is in the order of the terminations.", "The slab is bare and stoichiometric. A learned potential (PET-OMat) chose its cut and starting positions, from which r²SCAN relaxed it, with its middle held. A reconstruction may have been missed, and no other thickness was tried."], "caution": "The crystal's structure or ground state is in some doubt; see the notes after the results.", "structure": {"cell": {"a": 5.281, "c": 8.528}, "sites": [["Sc", "4f", "1/3", "2/3", 0.0546], ["Ru", "2a", 0, 0, 0], ["Al", "6h", 0.8353, 0.6706, 0.25]], "relaxed_in": "r²SCAN", "starting_structure": "a calculated one from the Materials Project", "slab": {"atoms": 36, "thickness_A": 12.1, "surface_cell": {"a": 5.28, "b": 10.03, "gamma": 74.7}}}, "values": {"mean_surface_energy_J_per_m2": 1.85, "work_function_eV": [3.92, 4.24], "mean_tensile_surface_stress_averaged_over_directions_N_per_m": 1.3, "outer_atoms_move_out_from_slab_middle_A": [{"Sc": -0.27}, {"Sc": -0.22}]}, "ground_state": {"method": "r²SCAN", "program": "dft", "energy_above_hull_meV_per_atom": 0, "magnetic_order": "ferromagnetic", "kind_of_order_is_decided_in_this_method": false}, "notes_on_the_results": {"notes": ["The cut breaks 25.4 Sc–Al (3.02 to 3.12 Å), 11.7 Sc–Ru (3.08 Å), 7.8 Al–Al (2.61 to 2.67 Å), 5.9 Ru–Al (2.61 Å) and 5.9 Sc–Sc (3.19 to 3.33 Å) bonds per nm², for the two new faces together.", "Another cut of this face gives 1.84 J/m².", "The remaining notes are on the crystal's structure and ground state.", "The magnetic order is undecided, since the lowest states are too close to rank with confidence. DFT often gives a metal weak moments that the real one lacks, so this one's may not be real."]}, "run_times": {"this_property": ["The learned potential PET-OMat, first guess at the structure, which DFT may not use (12 atoms): 11 s on 4 vCPUs (AMD EPYC).", "The learned potential PET-OMat, screening and relaxations of candidate slabs, 3 runs (at most 96 atoms): from 41 s (1 face) to 5.3 min (12 faces) on 16 vCPUs, summing to 7.3 min.", "r²SCAN relaxation in a fixed cell, 5 runs (spin-polarised, cell with vacuum): from 53 s (24 atoms, 49 k-points, 5 steps) to 6.9 min (72 atoms, 16 k-points, 5 steps) on 16 vCPUs (AMD EPYC), summing to 19 min.", "r²SCAN single point, 10 runs (spin-polarised): from 29 s (12 atoms, 968 k-points) to 9.7 min (72 atoms, 36 k-points, cell with vacuum) on 16 vCPUs (AMD EPYC), summing to 35 min.", "Together these used 16 vCPU-hours.", "These runs were for 5 cuts of its faces together."]}}